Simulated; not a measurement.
{"formula": "TiOs", "space_group": "Pm-3m", "property": "relaxed structure and ground state", "method": {"name": "optB86b-vdW", "program": "VASP 6.6.1", "in_general": "The crystal is relaxed with density functional theory in VASP, a plane-wave PAW code, using optB86b-vdW, a nonlocal van der Waals functional, with spin. DFT starts from a learned potential's guess (PET-MAD or PET-OMat) where that lies near the starting structure, and from the starting structure too where the guess goes far. A few collinear magnetic orders are tried wherever a moment survives, and the relaxation keeps the starting symmetry unless such an order lowers it. All this is at 0 K, for perfectly ordered crystals, without zero-point energy, spin–orbit coupling or a Hubbard U. VASP gives the energies, forces and stresses, and our own optimiser moves the atoms and the cell, with the stress corrected for the finite cutoff."}, "structure": {"cell": {"a": 3.077}, "sites": [["Ti", "1a", 0, 0, 0], ["Os", "1b", 0.5, 0.5, 0.5]], "relaxed_in": "optB86b-vdW", "starting_structure": "a measured one from the Crystallography Open Database", "before_relaxation": {"space_group": "Pm-3m", "cell": {"a": 3.08}, "sites": [["Ti", "1a", 0, 0, 0], ["Os", "1b", 0.5, 0.5, 0.5]]}}, "values": {"volume_Å3_per_atom": 14.56, "density_g_per_cm3": 13.58, "formation_energy_eV_per_atom": -0.724, "band_gap_eV": 0.0, "magnetic_order": "none"}, "measured": ["Measured at an unlisted temperature: a = 3.080 Å (Russian Metallurgy, page 147, 1971; COD 1537945). The relaxed volume is 0.3% smaller."], "notes_on_the_results": {"notes": ["Relaxed TiOs: space group Pm-3m, 2 atoms in the primitive cell, 14.56 Å³ per atom, 13.58 g/cm³", "Neighbours: Ti has 8 Os at 2.66 Å and 6 Ti at 3.08 Å. Os has 8 Ti at 2.66 Å and 6 Os at 3.08 Å.", "Formation energy: −0.724 eV per atom, from ω-Ti (space group P6/mmm; optB86b-vdW puts this form 11 meV per atom lower than hcp Ti) and hcp Os (space group P6_3/mmc).", "Magnetism: no moments. No lower state came from starting with parallel spins.", "Band gap (optB86b-vdW): none, so it is a metal. Its electrons could fill whole bands, but these overlap the next by at least 1.48 eV. The density of states at the Fermi level, averaged over about 0.1 eV, is 0.20 per eV per atom."]}, "run_times": {"this_calculation": ["VASP, optB86b-vdW single point, 3 runs (2 atoms, light settings): from 15 s (1,372 k-points) to 26 s (1,372 k-points, spin-polarised) on 16 vCPUs (AMD EPYC), summing to 58 s.", "The learned potential PET-OMat, finite-difference Hessian to precondition DFT's relaxation, 2 runs (2 atoms): 8 to 10 s each on 4 vCPUs (Intel Xeon).", "VASP, optB86b-vdW relaxation, 2 runs (2 atoms, 3 steps): 49 s (1,458 k-points) and 59 s (3,456 k-points) on 16 vCPUs.", "VASP, optB86b-vdW single point with band energies (2 atoms, 1,458 k-points, bands at 140 k-points): 23 s on 16 vCPUs (Intel Xeon).", "Together these used 52 vCPU-minutes."]}}